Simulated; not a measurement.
{"series": "Core levels of the products of the adsorption of the halogens on Si₀.₅Ge₀.₅(100)-(2×1), with one H on each dimer atom", "what_changes": "the halogen", "about": "These values are gathered from the members' own records, and the series may have further members that aren't given here. A pair of members is compared in the methods that have both. The methods disagree on it if two put it in opposite orders, each by more than any stated margin, and it's otherwise too close to tell if one is within that margin. Signs are counted likewise. A percentage is null where the mean size is within the margin. Agreement between methods doesn't show that they're right.", "quantities": [{"quantity": "shift of the named atom's line from the free molecule's, in eV", "methods_and_checks": ["Plane-wave PAW DFT in VASP 6.6.1, as the difference of total energies with and without a core hole, corrected on a surface for the hole's periodic images. Each functional takes the same structure, which r²SCAN+rVV10 in our DFT code relaxed, mostly from a learned potential's proposal. Each element's binding energies are tied to one measured line, so the functionals' agreement on their size shows little, and it's their changes between members that test them. The runs have a frozen core, and on our test molecules r²SCAN's 2p shifts of Al, Si, P and S were on average 6 to 7% larger than all-electron PySCF's, by up to 0.6 eV, and some metals' were off by as large a share or more. A small shift whose initial- and final-state parts nearly cancel can be off by a larger one. A member with unlike atoms of an element gives the sort that its note names. Unless the quantity names an element, that atom can be of another element from one member to the next, as the one that binds comes first. Outside metals each face has its own zero, its vacuum level, so a change of binding energy between faces includes that of their potentials, and spectra wouldn't show it as it stands. Members can differ in their site and coverage, and their own records have the known errors."], "members": [{"member": "F2", "note": "1s of F, bonded to Si of the surface; counted from free F2's F bonded to F", "r²SCAN": -6.03, "HSE06": -6.13, "PBEsol": -6.21}, {"member": "Cl2", "note": "2p3/2 of Cl, bonded to Si of the surface; counted from free Cl2's Cl bonded to Cl", "r²SCAN": -4.09, "HSE06": -4.11, "PBEsol": -4.12}, {"member": "Br2", "note": "3d5/2 of Br, bonded to Ge of the surface; counted from free Br2's Br bonded to Br; its sort is unchecked against measurements", "r²SCAN": -3.94, "HSE06": -3.93, "PBEsol": -3.94}], "agreement": {"margin": 0.1, "all methods": {"on_each_member's_sign": {"agree": 3, "disagree": 0}, "on_each_pair's_order": {"agree": 3, "disagree": 0}}, "HSE06 against r²SCAN": {"on_each_member's_sign": {"agree": 3, "disagree": 0}, "on_each_pair's_order": {"agree": 3, "disagree": 0}, "mean_difference": -0.0367, "mean_absolute_difference_as_percent_of_the_mean_size": 0.9, "mean_absolute_difference_in_changes_between_members_as_percent_of_their_mean_size": 5.3}, "PBEsol against r²SCAN": {"on_each_member's_sign": {"agree": 3, "disagree": 0}, "on_each_pair's_order": {"agree": 3, "disagree": 0}, "mean_difference": -0.07, "mean_absolute_difference_as_percent_of_the_mean_size": 1.5, "mean_absolute_difference_in_changes_between_members_as_percent_of_their_mean_size": 8.6}}}, {"quantity": "shift from the substrate's own line, of a surface atom that the species has changed, in eV", "methods_and_checks": ["Plane-wave PAW DFT in VASP 6.6.1, as the difference of total energies with and without a core hole, corrected on a surface for the hole's periodic images. Each functional takes the same structure, which r²SCAN+rVV10 in our DFT code relaxed, mostly from a learned potential's proposal. Each element's binding energies are tied to one measured line, so the functionals' agreement on their size shows little, and it's their changes between members that test them. The runs have a frozen core, and on our test molecules r²SCAN's 2p shifts of Al, Si, P and S were on average 6 to 7% larger than all-electron PySCF's, by up to 0.6 eV, and some metals' were off by as large a share or more. A small shift whose initial- and final-state parts nearly cancel can be off by a larger one. A member with unlike atoms of an element gives the sort that its note names. Unless the quantity names an element, that atom can be of another element from one member to the next, as the one that binds comes first. Outside metals each face has its own zero, its vacuum level, so a change of binding energy between faces includes that of their potentials, and spectra wouldn't show it as it stands. Members can differ in their site and coverage, and their own records have the known errors."], "members": [{"member": "F2", "note": "2p3/2 of surface Si bonded to 2 Ge, and to 2 F of the species", "r²SCAN": 2.23, "HSE06": 2.23, "PBEsol": 2.0}, {"member": "Cl2", "note": "2p3/2 of surface Si bonded to H, Si and Ge, and to Cl of the species", "r²SCAN": 0.95, "HSE06": 0.95, "PBEsol": 0.82}, {"member": "Br2", "note": "2p3/2 of surface Si bonded to H, Si and Ge, and to Br of the species; its sort is unchecked against measurements", "r²SCAN": 0.94, "HSE06": 0.95, "PBEsol": 0.82}], "agreement": {"margin": 0.1, "all methods": {"on_each_member's_sign": {"agree": 3, "disagree": 0}, "on_each_pair's_order": {"agree": 2, "disagree": 0, "too_close_to_tell": 1}}, "HSE06 against r²SCAN": {"on_each_member's_sign": {"agree": 3, "disagree": 0}, "on_each_pair's_order": {"agree": 2, "disagree": 0, "too_close_to_tell": 1}, "mean_difference": 0.00333, "mean_absolute_difference_as_percent_of_the_mean_size": 0.2, "mean_absolute_difference_in_changes_between_members_as_percent_of_their_mean_size": 0.8}, "PBEsol against r²SCAN": {"on_each_member's_sign": {"agree": 3, "disagree": 0}, "on_each_pair's_order": {"agree": 2, "disagree": 0, "too_close_to_tell": 1}, "mean_difference": -0.16, "mean_absolute_difference_as_percent_of_the_mean_size": 11.7, "mean_absolute_difference_in_changes_between_members_as_percent_of_their_mean_size": 8.5}}}]}